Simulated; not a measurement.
{"formula": "NaBa3O2", "space_group": "Cmcm", "property": "plasma frequency and Fermi velocity", "method": {"name": "r²SCAN+rVV10", "program": "The DFT code and BoltzTraP2 26.3.1", "known_error": "In our tests on 28 metals, its plasma frequencies missed the measured ones by 13% in the median and were mostly too high, most of all in the magnets Fe and FeSn, at 1.7 and 2.6 times the measured."}, "notes": ["BoltzTraP2 interpolated the bands from 446 irreducible k-points. The sums over the Fermi surface are at 300 K, without spin–orbit coupling. The plasma frequency is Drude's, unscreened. All electrons are taken to have one mean free path λ, which isn't calculated. Correlations that make electrons heavier are left out.", "These are the figures of the magnetic order that is given, and can change much with that order.", "The remaining notes are on the crystal's structure and ground state.", "Without a U, r²SCAN+rVV10 can turn an insulating oxide or halide with moments into a metal."], "caution": "Some of these results are doubtful; see the notes after them.", "structure": {"cell": {"a": 10.835, "b": 14.217, "c": 6.53}, "sites": [["Na", "4c", 0, 0.1703, 0.25], ["Ba", "4c", 0, 0.5834, 0.25], ["Ba", "8g", 0.2349, 0.9092, 0.25], ["O", "8e", 0.3477, 0, 0]], "relaxed_in": "r²SCAN+rVV10", "starting_structure": "a calculated one from the Alexandria database"}, "values": {"plasma_frequency_eV": 1.02, "rms_fermi_velocity_1e5_m_per_s": 2.71, "resistivity_times_mean_free_path_1e-16_ohm_m2": 137, "lowest_plasma_frequency_eV": 0.67, "highest_plasma_frequency_eV": 1.42, "resistivity_times_mean_free_path_along_best_axis_1e-16_ohm_m2": 75.7, "resistivity_times_mean_free_path_along_worst_axis_1e-16_ohm_m2": 272}, "ground_state": {"method": "r²SCAN+rVV10", "program": "dft", "energy_above_hull_meV_per_atom": 51, "magnetic_order": "antiferromagnetic"}, "notes_on_the_results": {"notes": ["The plasma frequency is 1.42 eV along a, 0.80 along c and 0.67 along b, with a root mean square of 1.02. On their own k-mesh, these sums have 0.23 states per eV and atom at the Fermi level.", "The resistivity times λ is 75.7 × 10⁻¹⁶ Ω m² along a, 200 along c and 272 along b, with a harmonic mean of 137.", "In this method it has few carriers, whose number rests on a slight overlap of the bands, so these figures are only rough.", "The remaining notes are on the crystal's structure and ground state.", "The crystal's relaxation began in space group P2_1/m with 12 atoms in the primitive cell, and ended within 0.03 Å of the higher symmetry of space group Cmcm.", "Each spin is spread over several atoms or lies between them. The spin density's absolute value adds up to 0.85 μB per formula unit, and the moments within atomic spheres, without their signs, to 0.02. The state that counts as parallel spins has a net moment of 0.93 μB per formula unit. DFT often gives a metal weak moments that the real one lacks, so this one's may not be real.", "In its magnetic order, a distortion shifts atoms by up to 0.02 Å, which is averaged out in the structure that is given."]}, "run_times": {"this_property": ["r²SCAN+rVV10 single point with band energies, 7 runs (24 atoms, 105 k-points, spin-polarised): from 1.9 min (bands at 32 k-points) to 16 min (bands at 320 k-points) on 16 vCPUs (Intel Xeon), summing to 60 min.", "BoltzTraP2, band interpolation and Boltzmann transport, 4 runs (24 atoms): from 2 s (10 bands, 32 irreducible k-points) to 5 s (12 bands, 446 irreducible k-points) on 16 vCPUs, summing to 13 s.", "Together these used 16 vCPU-hours."]}}